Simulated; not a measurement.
{"formula": "SrCaAs2", "space_group": "P-62m", "property": "quasiparticle band gap", "method": {"name": "G₀W₀ from r²SCAN, without phonons or spin–orbit coupling, but for the values that name the coupling", "program": "dft", "known_error": "In our tests on 44 semiconductors without heavy atoms, none an oxide, G₀W₀ from r²SCAN missed the measured band gap by 0.15 eV on average, and was more often too wide."}, "notes": ["For the gap with spin–orbit coupling, each band edge is moved as the coupling moves it in r²SCAN.", "The DFT code gives the quasiparticle levels, and our own scripts extrapolate them in plane waves and k-points and interpolate them onto a denser mesh of k-points."], "values": {"band_gap_eV": 1.04, "gap_type": "indirect", "valence_top_at": "Γ", "conduction_bottom_at": "A", "least_direct_gap_eV": 1.88, "least_direct_gap_at": "H", "numerical_error_eV": 0.07, "quasiparticle_weight_at_valence_top": 0.77, "quasiparticle_weight_at_conduction_bottom": 0.78, "gap_between_the_same_states_in_r²SCAN_eV": 0.36, "gap_between_the_same_states_with_bare_exchange_eV": 5.2, "band_gap_with_spin_orbit_eV": 0.95, "least_direct_gap_with_spin_orbit_eV": 1.84}, "structure": {"cell": {"a": 8.027, "c": 6.083}, "sites": [["Sr", "3f", 0.3544, 0, 0], ["Ca", "3g", 0.6856, 0, 0.5], ["As", "2e", 0, 0, 0.2118], ["As", "4h", "1/3", "2/3", 0.2946]], "relaxed_in": "r²SCAN+rVV10", "starting_structure": "a calculated one, made by putting other elements into a structure from the Materials Project or the Crystallography Open Database and relaxing it with the learned potential PET-OMat"}, "ground_state": {"method": "r²SCAN+rVV10", "program": "dft", "energy_above_hull_meV_per_atom": 9, "band_gap_eV": 0.34, "magnetic_order": "none"}, "notes_on_the_results": {"notes": ["G₀W₀ starts from r²SCAN without rVV10, whose gap on this structure is 0.36 eV.", "On 72 k-points, with the screening and the empty bands cut off at 100 eV, G₀W₀'s gap is an unconverged 1.03 eV. Extrapolating the mesh, from 27 and 72 points, changes that by −0.06 eV. Extrapolating the basis, by runs with harder PAW files and cutoffs of up to 260 eV on a coarser mesh, and by a remainder that is fitted to higher cutoffs in small cells, changes it by +0.07 eV. The numerical error is about ±0.07 eV, mostly from the k-mesh.", "The remaining notes are on the crystal's structure and ground state.", "The crystal lies 9 meV per atom above another structure of this formula, one from our own calculations in space group P6_3/mmc."]}, "run_times": {"this_property": ["G₀W₀@r²SCAN quasiparticle energies with their ground state, 2 runs (12 atoms): 18 s (3×3×3 k-mesh, 846 bands, 100 eV screening cutoff) and 42 s (2 k-points, 3,306 bands, 260 eV screening cutoff) on 16 vCPUs (AMD EPYC).", "G₀W₀@r²SCAN quasiparticle energies with their ground state (12 atoms, 72 k-points, 846 bands, 100 eV screening cutoff): 51 s on 60 vCPUs (AMD EPYC).", "G₀W₀@r²SCAN quasiparticle energies with their ground state, 3 runs (12 atoms, 2 k-points): from 15 s (846 bands, 100 eV screening cutoff) to 31 s (1,709 bands, 165 eV screening cutoff) on 4 vCPUs, summing to 70 s.", "r²SCAN+rVV10 single point with band energies (12 atoms, 80 k-points, bands at 14 k-points): 17 s on 4 vCPUs (Intel Xeon).", "r²SCAN single point, 2 runs (12 atoms): 14 s (36 k-points) and 25 s (150 k-points) on 4 vCPUs (AMD EPYC).", "r²SCAN single point with band energies (12 atoms, 80 k-points, bands at 64 k-points): 14 s on 16 vCPUs (AMD EPYC).", "r²SCAN single point with band energies, 2 runs (12 atoms, 80 k-points): 29 s (bands at 22 k-points) and 29 s (bands at 21 k-points) on 4 vCPUs (AMD EPYC).", "r²SCAN+SOC single point with band energies (12 atoms, 80 k-points, with a search for the band edges over many further k-points): 17 s on 16 vCPUs (AMD EPYC).", "r²SCAN single point with band energies (12 atoms, 80 k-points, bands at 1 k-point): 14 s on 4 vCPUs (Intel Xeon).", "Together these used 88 vCPU-minutes."]}}